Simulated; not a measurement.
{"formula": "Cu3VSe4", "space_group": "P-43m", "property": "point defect", "of": {"defect": "As on Se's site"}, "method": {"name": "r²SCAN supercell at one k-point, searched from several starting structures in PBEsol, corrected for its size, and set against HSE06's band edges", "program": "VASP 6.6.1, with our DFT code for the band edges and the permittivity, and pydefect 0.10.1 for the correction", "known_error": "Twenty-four acceptors' levels were 0.26 eV from measured ones on average, and mostly too deep; formation energies were 0.5 eV off for Schottky and Frenkel pairs, nearly all in halides, and a like calculation of neutral oxygen vacancies was 0.8 eV off."}, "notes": ["Charges from +1 to −1 were calculated, in a supercell of 48 atoms whose images lie 9.7 Å apart. There, at one mean-value k-point, away from Γ, VASP relaxed nine defect structures with PBEsol, and then, with r²SCAN, the best at each charge that the defect held. A relaxation stops, often at its first step in the second functional, once it is predicted to gain under 4 meV more in the first or 8 meV in the second, and that gain is counted. One that runs out of steps may have up to 50 meV left. The size correction (after Kumagai and Oba) uses a static permittivity of 8.1.", "Each charge's spin was chosen at a k-point that splits degenerate levels, and in PBEsol unless another came close there, so a higher one may be the true one. Only the nearest neighbours are listed, so longer bonds may be left out.", "The remaining notes are on the crystal's structure and ground state.", "r²SCAN puts Cu's and Ag's filled d levels too high, so such a compound's gap is typically 0.6 to 1.1 eV too narrow, and can close."], "caution": "Some of these results are doubtful; see the notes after them.", "values": {"host_band_gap_eV": 1.73, "stable_charges": [0, -1], "further_charges_may_be_stable": true, "transition_levels": [{"charges": "0/-1", "above_valence_band_eV": 0.31, "below_conduction_band_eV": 1.42}], "formation_energy_with_fermi_level_at_valence_band_top_eV": {"0": 1.17, "-1": 1.49}, "formation_energy_with_fermi_level_in_mid_gap_eV": 0.62, "growth_for_these_energies": {"favours_the_defect": "most", "chemical_potentials_from_elements_at_0_K_eV": {"As": -0.01, "Se": -0.81}, "in_equilibrium_with": ["elemental Cu", "solid CuAs₁₀ (structure by analogy)", "solid V₃Se₄ from the Materials Project"]}, "unpaired_electrons": {"0": 1, "-1": 0}}, "structure": {"cell": {"a": 5.582}, "sites": [["Cu", "3c", 0, 0.5, 0.5], ["V", "1b", 0.5, 0.5, 0.5], ["Se", "4e", 0.2573, 0.2573, 0.2573]], "relaxed_in": "r²SCAN", "starting_structure": "a calculated one from the Materials Project"}, "ground_state": {"method": "r²SCAN", "program": "our DFT code", "energy_above_hull_meV_per_atom": 0, "magnetic_order": "none"}, "notes_on_the_results": {"notes": ["Aligned by the mean electrostatic potential, HSE06's valence-band top lies 0.46 eV below r²SCAN's, and its conduction-band bottom 0.27 eV above r²SCAN's, whose gap is 0.99 eV with the supercell's settings. Unless it is said below, a deep level stays put while those edges move, so its depth changes by that edge's shift.", "At a charge of +1 and 0 the hole has a wide orbital made of the band's own states, so that hole's energy is counted from the valence-band top, and moves with it from r²SCAN to HSE06. It isn't clear whether one of its orbitals shifts with a band edge from r²SCAN to HSE06, which leaves its donor level (between 1.43 and 1.73 eV below the conduction-band bottom) unsettled.", "At a charge of −1, it has 1 V at 2.35 Å and 3 Cu at 2.37 Å, where Se had 1 V at 2.35 Å and 3 Cu at 2.39 Å. At a charge of 0, with one unpaired electron and 36% of the atoms' spin on one As, two Cu and two Se, it has 3 Cu at 2.35 to 2.40 Å and 1 V at 2.36 Å, where Se had 1 V at 2.35 Å and 3 Cu at 2.39 Å. At a charge of +1, with two unpaired electrons and 34% of the atoms' spin on one As, three Cu and one Se, it has 1 V at 2.36 Å and 3 Cu at 2.38 Å, where Se had 1 V at 2.35 Å and 3 Cu at 2.39 Å.", "The following capture's numbers are only for information, and aren't settled, since a carrier has a wide orbital, which so small a cell confines. At a charge of 0 the defect can capture an electron from the conduction-band bottom, which frees 1.42 eV. The atoms then move, by 1.0 amu^½ Å in mass-weighted distance, and give 0.04 eV to phonons, so the emission peaks at 1.38 eV. They relax too little within the cell for the phonons' energy to be told from noise, but by a classical estimate the band is 0.11 eV wide at half its height at 300 K. As it came, that energy is 27 meV, for a Huang–Rhys factor of 1.6, which is only for information. The two states' parabolas cross 10.9 eV up, which is the classical barrier to capture without light. Any error in HSE06's gap passes into these energies.", "The energy at a charge of +1 turns on whether one of its orbitals shifts with a band edge from r²SCAN to HSE06, so neither that nor its levels are settled. Whether a charge more positive than 0 is stable isn't known, since that turns on an energy that this method can't give.", "These numbers aren't settled, and are only for information. With the Fermi level at the valence-band top, the formation energy came out at 0.87 eV at a charge of +1. Counted from the valence-band top, the runs put the level (+1/0) at 0.30 eV.", "With the Fermi level less than 0.25 eV below the conduction-band bottom its energy is below zero, so it would form until it had pushed the Fermi level back."]}, "run_times": {"this_property": ["Our DFT code, r²SCAN single point (8 atoms, 54 k-points): 7 s on 4 vCPUs (AMD EPYC).", "Our DFT code, HSE06 single point with band energies (8 atoms, 5×5×5 k-mesh, bands at 4 k-points): 63 s on 16 vCPUs (AMD EPYC).", "Our DFT code, r²SCAN single point with band energies (8 atoms, 108 k-points, bands at 4 k-points): 13 s on 4 vCPUs (Intel Xeon).", "Our DFT code, r²SCAN DFPT Γ-point phonons, permittivity and Born charges with their ground state (8 atoms, 128 k-points, further k-points of its own for the field's response): 59 s on 4 vCPUs (AMD EPYC 9R45).", "pydefect, finite-size charge corrections, 12 runs: 2 to 4 s each on 4 vCPUs, summing to 33 s.", "Its runs, timed or not, include those on the perfect crystal, and any on an element, but not those behind its hull of competing phases."]}}